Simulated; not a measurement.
{"property": "core-level binding energies and their shifts (XPS)", "surface": "bare NiAl(110)", "species": "EtCOOH (propionic acid), adsorbed whole. 1 of its O is bonded to 1 Al of the surface.", "structure_from": "r²SCAN+rVV10 in our DFT code relaxed it, after a search with a learned potential. It's the lowest structure found in which the adsorbate stays whole, and its reactions, which may lead lower, weren't searched for. In that functional it lies at -1.01 eV from the clean slab and the free adsorbate.", "series": ["Core levels after adsorption of the carboxylic acids, RCOOH, on bare NiAl(110), changing the group R", "Core levels after adsorption of ethyl compounds, EtX, on bare NiAl(110), changing the head group X", "Core levels after adsorption of EtCOOH on bare silicides and aluminides, changing the compound"], "slab": "The slab was cut from the bulk crystal, with 4 atomic layers. The lowest 2 are held at the bulk's places. Here its cell has 32 Ni, 32 Al, 3 C, 2 O and 6 H in all, on 0.92 nm², which makes 1.08 of the added species per nm².", "definition": "A binding energy is the energy that takes one electron out of that atom's core shell, with the other electrons relaxed and the nuclei held, as in the main line of an X-ray photoelectron spectrum (XPS). It counts from the Fermi level. For a shift from a gas, the clean face's work function is added. A shift is this line less the other, so that a positive one is a higher binding energy. Its initial-state part is the change in the depth of the shell's Kohn–Sham level without a hole, and its final-state part is the rest, which is negative where the hole is better screened. Satellites, multiplets and vibrations are left out.", "method": "Plane-wave PAW DFT in VASP 6.6.1, in r²SCAN, RPBE and PBEsol, all on that one structure, with a cutoff of 450 eV, real-space projectors, Gaussian smearing of 0.15 eV, a Γ-centred 3×3 mesh, and the Coulomb kernel cut off across the vacuum. The PAW files are Ni, Al_GW, C, O and H. Each energy is the difference of two self-consistent total energies, with and without the hole (ΔSCF). The hole is spherical and has no spin, and the rest of the core is frozen. The runs have no spin. The electron goes to the Fermi level. Our own classical correction, for a charge and its mirror image with the calculated dipole, takes out the repulsion of the hole's periodic images. Charges are Bader's, from critic2, and count the hole's own. They're only a rough guide to a shift, since a hole makes its atom's basin swell, and the border between two atoms of one element moves easily. So a species' gain of Bader electrons overstates what the hole draws from the slab, most of all where its atom is bonded to the surface. A bond here is a distance within about 0.4 Å of the sum of two covalent radii.", "scale": "The calculation gives only differences, so each functional is made to match one measured line of each element, which no shift depends on: O 1s at 539.9 eV in H2O gas (as given by Ozaki et al., 2016); C 1s at 290.84 eV in CH4 gas (as given by Wang and Chong, 2025); Al 2p3/2 at 72.7 eV from the Fermi level in aluminium (as given by Preobrajenski et al., 2021); Ni 2p3/2 at 852.8 eV from the Fermi level in NiAl (as given by Hsu et al., 1988).", "known_errors": "Our lab check was on faces of metals, clean and with atoms or small molecules. r²SCAN missed 19 measured shifts of the substrate's own top atoms by 0.07 eV on average, or 20% of their mean size (RPBE by 0.06 eV and PBEsol by 0.06 eV), and by 0.1 at most, and had the right sign in 15 of the 15 of 0.2 eV or more. It missed 34 binding energies by 0.20 eV on average, or 0.05% (RPBE by 0.26 eV and PBEsol by 0.27 eV), and by 0.7 at most. In a change of those from one species or surface to another it missed by 0.29 eV, or 23% of the changes' mean size. That met our own marks. It had no case like this one, with such a species on this sort of substrate, so these values' errors may be larger. The scale of Al is set in a metallic crystal, and carries over to other materials less well. On such scales r²SCAN's binding energies of gases were off from measurements by -0.1 to +0.1 eV for Sn, -1.2 to -0.3 eV for Ti, -1.1 to -0.3 eV for Cr, +0.3 to +0.4 eV for Fe and +0.2 to +0.9 eV for Co (at most 0.3%), and no other element was tested. A distance between such a line and another element's has that error too, and shifts between like compounds should be surer. On the molecules by which we chose the PAW files, r²SCAN's shifts differed on average from those of all-electron PySCF, whose whole core relaxes, by 0.03 eV for O (2%; 8 molecules; 0.05 eV in the final-state part alone), 0.05 eV for C (1%; 10 molecules; 0.03 eV in the final-state part alone), 0.15 eV for Al (6%; 6 molecules; 0.09 eV in the final-state part alone) and 0.08 eV for Ni (8%; 3 molecules; 0.23 eV in the final-state part alone). In tests on Al, Cu or Ru, a line moved by 0.02 eV on average and 0.07 at most with the holes twice as far apart, at the same coverage (6 holes, in PBEsol); by 0.01 eV on average and 0.02 at most with a finer k-mesh (6 holes, in PBEsol); by 0.04 eV on average and 0.14 at most with a cutoff of 600 eV and exact projectors (6 holes, in r²SCAN). At the top of a tall species the holes' distance moved one by 0.11 eV. No thicker slab of a metal was tested. No shift of a surface species from a free molecule was checked against measurements, and such a one also has the error of the face's vacuum level. The lines are for this coverage, and include the field of the species in the other cells. In three PBEsol tests outside metals, a quarter of the coverage moved a line by 0.14 to 0.37 eV, or 14 to 27% of the species' change to the vacuum level. A line also depends on its structure: bonds 0.02 Å shorter moved one molecule's Hf 4f by 0.22 eV.", "substrate": {"about": "Its own lines are of a hole in a supercell of 128 atoms of the bulk crystal, at the slab's calculated lattice. The scales' crystals have lattices of their own, so even a pure metal's line can differ a little from the one that sets its scale.", "binding_energy_eV": {"Ni 2p3/2": {"r²SCAN": 852.87, "RPBE": 852.87, "PBEsol": 852.87}, "Al 2p3/2": {"r²SCAN": 72.42, "RPBE": 72.48, "PBEsol": 72.46}}, "clean_face's_work_function_eV": {"r²SCAN": 4.83, "RPBE": 4.62, "PBEsol": 4.81}, "work_function_with_the_species_in_r²SCAN_eV": 3.6}, "lines": [{"line": "O 1s", "atom": "O1", "which_is": "O in EtCOOH, bonded to C, and to Al of the surface", "atoms_like_it_with_itself": 1, "bond_lengths_ang": {"C": [1.24], "surface Al": [1.92]}, "height_over_the_clean_face's_outermost_heavy_atom_ang": 2.1, "binding_energy_eV": {"r²SCAN": 532.79, "RPBE": 532.62, "PBEsol": 532.76}, "shifts": [{"from": "free EtCOOH's O bonded to C", "eV": {"r²SCAN": -0.45, "RPBE": -0.72, "PBEsol": -0.56}, "initial-state_part_in_r²SCAN_eV": 2.42, "final-state_part_in_r²SCAN_eV": -2.87}], "in_r²SCAN": {"bader_charge_without_and_with_the_hole_e": [-1.36, -0.83], "species'_gain_of_bader_electrons_with_the_hole": 0.61, "correction_for_the_hole's_images_already_included_eV": -0.01}}, {"line": "C 1s", "atom": "C2", "which_is": "C in EtCOOH, bonded to 2 O and C", "atoms_like_it_with_itself": 1, "bond_lengths_ang": {"O": [1.24, 1.3], "C": [1.49]}, "height_over_the_clean_face's_outermost_heavy_atom_ang": 3.1, "binding_energy_eV": {"r²SCAN": 287.79, "RPBE": 287.53, "PBEsol": 287.68}, "shifts": [{"from": "free EtCOOH's C bonded to 2 O and C", "eV": {"r²SCAN": -2.36, "RPBE": -2.53, "PBEsol": -2.38}, "initial-state_part_in_r²SCAN_eV": 2.11, "final-state_part_in_r²SCAN_eV": -4.47}], "in_r²SCAN": {"bader_charge_without_and_with_the_hole_e": [1.58, 0.34], "species'_gain_of_bader_electrons_with_the_hole": 1.03, "correction_for_the_hole's_images_already_included_eV": 0.0}}, {"line": "O 1s", "atom": "O3", "which_is": "O in EtCOOH, bonded to H and C", "atoms_like_it_with_itself": 1, "bond_lengths_ang": {"H": [1.01], "C": [1.3]}, "height_over_the_clean_face's_outermost_heavy_atom_ang": 3.0, "binding_energy_eV": {"r²SCAN": 533.69, "RPBE": 533.57, "PBEsol": 533.61}, "shifts": [{"from": "free EtCOOH's O bonded to H and C", "eV": {"r²SCAN": -1.49, "RPBE": -1.7, "PBEsol": -1.59}, "initial-state_part_in_r²SCAN_eV": 1.59, "final-state_part_in_r²SCAN_eV": -3.08}], "in_r²SCAN": {"bader_charge_without_and_with_the_hole_e": [-1.24, -0.79], "species'_gain_of_bader_electrons_with_the_hole": 0.7, "correction_for_the_hole's_images_already_included_eV": -0.03}}, {"line": "C 1s", "atom": "C4", "which_is": "C in EtCOOH, bonded to 2 H and 2 C", "atoms_like_it_with_itself": 1, "bond_lengths_ang": {"H": [1.09, 1.1], "C": [1.49, 1.52]}, "height_over_the_clean_face's_outermost_heavy_atom_ang": 4.5, "doubt": "With a hole in every cell the work function is under 2 eV, so the species probably draws too many electrons. In one such test, putting the holes twice as far apart cut those by 30%, and the line by 0.11 eV. The hole draws much of an electron from the slab, although it lies over 4 Å above the surface. That state may be weak in a spectrum, whose main line would then lie higher.", "binding_energy_eV": {"r²SCAN": 286.4, "RPBE": 286.36, "PBEsol": 286.33}, "shifts": [{"from": "free EtCOOH's C bonded to 2 H and 2 C", "eV": {"r²SCAN": -0.21, "RPBE": -0.37, "PBEsol": -0.31}, "initial-state_part_in_r²SCAN_eV": 1.4, "final-state_part_in_r²SCAN_eV": -1.61}], "in_r²SCAN": {"bader_charge_without_and_with_the_hole_e": [0.1, -1.05], "species'_gain_of_bader_electrons_with_the_hole": 0.59, "correction_for_the_hole's_images_already_included_eV": -0.22}}, {"line": "C 1s", "atom": "C5", "which_is": "C in EtCOOH, bonded to 3 H and C", "atoms_like_it_with_itself": 1, "bond_lengths_ang": {"H": [1.09, 1.09, 1.09], "C": [1.52]}, "height_over_the_clean_face's_outermost_heavy_atom_ang": 4.6, "doubt": "With a hole in every cell the work function is under 2 eV, so the species probably draws too many electrons. In one such test, putting the holes twice as far apart cut those by 30%, and the line by 0.11 eV. The hole draws much of an electron from the slab, although it lies over 4 Å above the surface. That state may be weak in a spectrum, whose main line would then lie higher.", "binding_energy_eV": {"r²SCAN": 286.17, "RPBE": 286.07, "PBEsol": 286.05}, "shifts": [{"from": "free EtCOOH's C bonded to 3 H and C", "eV": {"r²SCAN": 0.06, "RPBE": -0.19, "PBEsol": -0.09}, "initial-state_part_in_r²SCAN_eV": 1.21, "final-state_part_in_r²SCAN_eV": -1.15}], "in_r²SCAN": {"bader_charge_without_and_with_the_hole_e": [-0.02, -1.12], "species'_gain_of_bader_electrons_with_the_hole": 0.53, "correction_for_the_hole's_images_already_included_eV": -0.14}}, {"line": "Al 2p3/2", "atom": "Al6", "which_is": "surface Al bonded to 6 Ni and 2 Al, and to O of the species", "atoms_like_it_with_itself": 1, "bond_lengths_ang": {"Ni": [2.51, 2.51, 2.52, 2.53, 2.68, 2.69], "Al": [2.87, 2.89], "species O": [1.92]}, "height_over_the_clean_face's_outermost_heavy_atom_ang": 0.2, "binding_energy_eV": {"r²SCAN": 72.92, "RPBE": 72.96, "PBEsol": 72.94}, "shifts": [{"from": "the substrate's own line", "eV": {"r²SCAN": 0.5, "RPBE": 0.49, "PBEsol": 0.48}, "initial-state_part_in_r²SCAN_eV": 0.56, "final-state_part_in_r²SCAN_eV": -0.06}], "in_r²SCAN": {"bader_charge_without_and_with_the_hole_e": [1.79, 0.41], "correction_for_the_hole's_images_already_included_eV": 0.0}}], "agreement_of_the_functionals": {"shifts_whose_sign_they_agree_on": 5, "shifts_whose_sign_they_disagree_on": 0, "other_shifts_within_0.1_eV_of_zero_in_one_or_more": 1, "their_mean_span": "0.18 eV, or 21% of the shifts' mean size"}, "clean_face's_top_atoms'_binding_energies_in_r²SCAN_eV": ["Al bonded to 6 Ni and 4 Al, 0.0 Å deep: 72.25", "Al bonded to 8 Ni and 6 Al, 2.1 Å deep: 72.27"], "structure": {"about": "In Å, with z along the outward normal. The atoms with lines are numbered, and the rest of the species and the slab's nearest atoms follow.", "cell_ang": [[11.43, 0.0, 0.0], [-5.715, 8.082, 0.0], [0.0, 0.0, 22.0]], "atoms": ["O1 0.00 0.00 0.00", "C2 0.44 -0.65 0.96", "O3 1.30 -1.62 0.85", "C4 0.01 -0.35 2.36", "C5 -1.04 0.74 2.44", "Al6 0.12 -0.04 -1.92", "H -1.32 0.92 3.47", "H -0.68 1.67 2.00", "H -1.94 0.45 1.89", "H 0.92 -0.09 2.91", "H -0.33 -1.29 2.79", "H 1.52 -1.80 -0.13", "Ni 1.56 -2.06 -2.32", "Ni 1.55 1.99 -2.32", "Ni -1.33 -2.06 -2.32", "Ni -1.33 1.99 -2.33", "Ni -1.30 -0.03 -4.20", "Ni 1.52 -0.04 -4.21", "Al 2.98 -0.03 -2.14", "Al -2.77 -0.03 -2.13", "Al 0.11 -2.06 -4.21", "Al 0.11 1.99 -4.21", "Al 0.12 -4.06 -2.11", "Al 2.96 -4.08 -2.11"]}, "run_times": ["the ground state of a slab in VASP, in PBEsol and then RPBE and then r²SCAN (75 atoms): 842 s on 16 vCPUs (AMD EPYC).", "a core hole of a slab in VASP, in PBEsol and then RPBE and then r²SCAN, 6 runs (75 atoms): 755 to 1,742 s each on 16 vCPUs (AMD EPYC, Intel Xeon)."]}